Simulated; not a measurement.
{"formula": "Ca2MnI6", "space_group": "R-3", "property": "band gap", "method": {"name": "HSE06, without phonons or spin–orbit coupling, but for the values that name the coupling", "program": "dft"}, "notes": ["Whether the gap is direct is judged in the zone of the magnetic cell, which is twice as large as the crystal's primitive cell and folds its bands.", "Excitations within a partly filled d shell can absorb light far below this gap.", "That is with the moments along c, and is only an estimate, since a magnet's band edges may be other states in the two methods.", "The remaining notes are on the crystal's structure and ground state.", "r²SCAN+U+rVV10 can choose the wrong magnetic order, or give one to a crystal that really has none."], "caution": "The crystal's structure or ground state is in some doubt; see the notes after the results.", "structure": {"cell": {"a": 7.559, "c": 20.787}, "sites": [["Ca", "6c", 0, 0, 0.3322], ["Mn", "3a", 0, 0, 0], ["I", "18f", -0.0027, 0.314, 0.9166]], "relaxed_in": "r²SCAN+U+rVV10 (U = 1.7 eV on Mn)", "starting_structure": "a calculated one, made by putting other elements into a structure from the Materials Project or the Crystallography Open Database and relaxing it with the learned potential PET-OMat"}, "values": {"band_gap_eV": 4.21, "gap_type": "indirect, but nearly direct", "least_direct_gap_eV": 4.24, "band_gap_with_spin_orbit_eV": 3.93, "sizes_of_the_largest_moments_within_atomic_spheres_μB": {"Mn": 4.65}}, "ground_state": {"method": "r²SCAN+U+rVV10", "program": "dft", "energy_above_hull_meV_per_atom": 10, "band_gap_eV": 3.63, "band_gap_with_spin_orbit_eV": 3.35, "magnetic_order": "antiferromagnetic", "kind_of_order_is_decided_in_this_method": false}, "notes_on_the_results": {"notes": ["The gap with spin–orbit coupling is HSE06's, less the 0.28 eV that the coupling takes from the gap in r²SCAN+U+rVV10 on this structure.", "The remaining notes are on the crystal's structure and ground state.", "The magnetic order is undecided, since the lowest states are too close to rank with confidence. The spins lie 7.6 Å or more apart and hardly couple, so they would be paramagnetic at all but the lowest temperatures.", "The gap depends on the order: in r²SCAN+U+rVV10 and on the same k-points, another state, with a net moment of 5.0 μB per formula unit, has a gap that is 0.09 eV narrower.", "The ground state's band edges weren't searched for again with spin–orbit coupling, so its gap with that may be too wide."], "on_the_method": {"known_error": "We have no test on such salts of divalent manganese, and in our tests on ten ionic halides without moments, to which it gave 4 to 6 eV, HSE06 was 1.1 to 2.6 eV narrower than the measured band gap."}}, "run_times": {"this_property": ["HSE06 single point with band energies (18 atoms, 16 k-points, bands at 3 k-points, spin-polarised): 61 s on 32 vCPUs (AMD EPYC)."]}}